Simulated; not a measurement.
{"formula": "Sr2DyCu2GaO7", "space_group": "Ima2", "property": "refractive index and optical absorption", "method": {"name": "r²SCAN by independent particles, moved to HSE06's gap, without excitons, local fields, phonons or spin–orbit coupling", "program": "our DFT code", "known_error": "We have no test on magnets or with 4f electrons held in the core, and in our tests on 54 other crystals with direct gaps over 1.2 eV, it missed the refractive index measured below the gap by 3% on average."}, "notes": ["The onsets share the error of HSE06's gap. In our tests on nine magnetic oxides of copper, HSE06's gap was always wider than the measured one, by 1.4 eV on average.", "Coordinates of k are in the reciprocal axes of the conventional cell.", "The remaining notes are on the crystal's structure and ground state.", "Dy is calculated as trivalent, with its 4f electrons held in the core, so their moment and levels are left out. Its PAW file is pslibrary's, regenerated with an added f projector that was set by agreement with VASP.", "A non-collinear magnetic order, of which none was calculated, may be lower.", "r²SCAN can choose the wrong magnetic order, or give one to a crystal that really has none."], "caution": "Some of these results are doubtful; see the notes after them.", "values": {"refractive_index_at_long_wavelengths": 2.11, "electronic_permittivity": 4.44, "refractive_index_at_589_nm": 2.23, "refractive_index_at_589_nm_by_polarisation": {"along a": 1.94, "along b": 2.37, "along c": 2.35}, "birefringence_at_long_wavelengths": 0.314, "birefringence_at_589_nm": 0.439, "abbe_number": 10, "onset_of_direct_absorption_at_1_per_μm_eV": 3.5, "onset_above_band_gap_eV": 0.71, "onset_of_direct_absorption_at_10_per_μm_eV": 3.55, "direct_absorption_at_589_nm_per_μm": 0, "efficiency_of_an_ideal_solar_cell_0.5_μm_thick_by_direct_absorption_percent": 1.0}, "structure": {"cell": {"a": 22.895, "b": 5.457, "c": 5.366}, "sites": [["Sr", "8c", 0.1507, 0.0151, 0], ["Dy", "4a", 0, 0, 0.0025], ["Cu", "8c", 0.0709, 0.5007, 0.0029], ["Ga", "4b", 0.25, 0.5699, 0.9598], ["O", "4b", 0.25, 0.6165, 0.6093], ["O", "8c", 0.0618, 0.2462, 0.2494], ["O", "8c", 0.0641, 0.753, 0.7561], ["O", "8c", 0.176, 0.0411, 0.5239]], "relaxed_in": "r²SCAN", "starting_structure": "a calculated one from the Materials Project"}, "ground_state": {"method": "r²SCAN", "program": "our DFT code", "energy_above_hull_meV_per_atom": 0, "magnetic_order_without_4f_moments": "antiferromagnetic"}, "notes_on_the_results": {"notes": ["Every transition is moved up by 2.27 eV, which makes the least direct gap 3.50 eV, as in HSE06. The band gap in HSE06 is 2.79 eV, and without phonons nothing is absorbed between the two.", "The transition across r²SCAN's least direct gap, at the zone-boundary point k = (0, 0.5, 0.5), is weak: its Kane energy 2|p|²/m is 0.07 eV, as a mean over polarisations (0.19 along a, 0.00 along b and 0.01 along c). No transition at that point up to 3.0 eV higher has a mean Kane energy of 1 eV. But absorption is strong just above that gap, so the transition across the least direct gap doesn't describe the edge.", "Up to 10 eV, the mean ε₂, smoothed, has a peak of 12 at 3.7 eV.", "Sunlight (AM1.5G) offers 3.2 mA/cm² above the band gap of 2.79 eV, of which a film 500 nm thick on a mirror, with no reflection at its front, absorbs 0.4 by direct transitions. With only the radiative loss of a perfect absorber with that gap, a film's efficiency would be 1.0%. With so indirect a gap a real film also absorbs with a phonon's help, as silicon does, and could be far more efficient. That is as uncertain as the absorption near the edge.", "The shift exceeds the gap that it corrects, so the strength of the absorption near the edge is uncertain. Where that absorption is strong, the index is uncertain too, even at long wavelengths. In a magnet one shift for all transitions is crude, and those within an ion's own shell, which colour many such crystals, are missing. The 4f electrons of Dy are held in the core, so every transition from or to them is missing, and the real crystal can absorb light below these onsets.", "The remaining notes are on the crystal's structure and ground state.", "Without a U, the gap in r²SCAN of a compound with moments on an open d shell can be several times too narrow."]}, "run_times": {"this_property": ["Our DFT code, HSE06 single point with band energies (26 atoms, 25 k-points, bands at 5 k-points, spin-polarised): 24 min on 16 vCPUs (AMD EPYC).", "Our DFT code, r²SCAN single point with independent-particle optics, 2 runs (26 atoms, 147 k-points, spin-polarised): 2.3 min (1 k-point for the optics, 63 empty bands) and 66 min (104 empty bands) on 16 vCPUs (AMD EPYC).", "Together these used 25 vCPU-hours."]}}